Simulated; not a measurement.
{"formula": "Ca2La2MgTi3O12", "space_group": "P1", "property": "band gap", "method": {"name": "HSE06, without phonons or spin–orbit coupling, but for the values that name the coupling", "program": "dft", "known_error": "In our tests on 25 oxides of early transition metals to which it gave 2 to 4 eV, HSE06 missed the measured gap, mostly an edge of absorption, by 0.4 eV on average, and was usually too wide."}, "caution": "The crystal's structure or ground state is in some doubt; see the notes after the results.", "values": {"band_gap_eV": 3.81, "gap_type": "direct", "valence_top_at": "Γ", "conduction_bottom_at": "Γ", "least_direct_gap_eV": 3.81, "band_gap_with_spin_orbit_eV": 3.8}, "structure": {"cell": {"a": 5.471, "b": 5.535, "c": 7.757, "alpha": 89.87, "beta": 89.9, "gamma": 89.79}, "sites": [["Ca", "1a", 0, 0, 0], ["Ca", "1a", 0.496, 0.4152, 0.4827], ["La", "1a", 0.0098, 0.9339, 0.4813], ["La", "1a", 0.5153, 0.4963, 0.0036], ["Mg", "1a", 0.505, 0.9598, 0.2416], ["Ti", "1a", 0.0053, 0.4599, 0.244], ["Ti", "1a", 0.0151, 0.4632, 0.7406], ["Ti", "1a", 0.5139, 0.9675, 0.7452], ["O", "1a", 0.0736, 0.4408, 0.9878], ["O", "1a", 0.2115, 0.1801, 0.2764], ["O", "1a", 0.2186, 0.1783, 0.7038], ["O", "1a", 0.2862, 0.6606, 0.2832], ["O", "1a", 0.2864, 0.6674, 0.6991], ["O", "1a", 0.4233, 0.94, 0.981], ["O", "1a", 0.5734, 0.9784, 0.5029], ["O", "1a", 0.7216, 0.2417, 0.7828], ["O", "1a", 0.7271, 0.2529, 0.2081], ["O", "1a", 0.7921, 0.7446, 0.7837], ["O", "1a", 0.8045, 0.7418, 0.2008], ["O", "1a", 0.9239, 0.4716, 0.4962]], "relaxed_in": "r²SCAN", "starting_structure": "a calculated one from the Materials Project"}, "ground_state": {"method": "r²SCAN", "program": "dft", "energy_above_hull_meV_per_atom": 14, "band_gap_eV": 2.68, "magnetic_order": "none"}, "notes_on_the_results": {"notes": ["The gap with spin–orbit coupling is HSE06's, less the 0.01 eV that the coupling takes from the gap in r²SCAN on this structure.", "The remaining notes are on the crystal's structure and ground state.", "Learned potentials relaxed some other structures of this formula and put them higher, and DFT didn't calculate them, so one may still be lower."]}, "run_times": {"this_property": ["HSE06 single point with band energies (20 atoms, 48 k-points, bands at 7 k-points): 58 s on 16 vCPUs (AMD EPYC).", "r²SCAN+SOC single point with band energies (20 atoms, 36 k-points, with a search for the band edges over many further k-points): 73 s on 16 vCPUs (AMD EPYC).", "Together these used 35 vCPU-minutes.", "Of these, the runs added for a study of the band edges with spin–orbit coupling (methods run: r²SCAN+SOC) used 19 vCPU-minutes.", "A calculation may also rest on runs that weren't added for it."]}}